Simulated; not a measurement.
{"formula": "Ti2Ta2VB6", "space_group": "Cmmm", "property": "plasma frequency and Fermi velocity", "method": {"name": "r²SCAN", "program": "The DFT code and BoltzTraP2 26.3.1", "known_error": "In our tests on 28 metals, its plasma frequencies missed the measured ones by 13% in the median and were mostly too high, most of all in the magnets Fe and FeSn, at 1.7 and 2.6 times the measured."}, "notes": ["BoltzTraP2 interpolated the bands from 818 irreducible k-points. The sums over the Fermi surface are at 300 K, without spin–orbit coupling. The plasma frequency is Drude's, unscreened. All electrons are taken to have one mean free path λ, which isn't calculated. Correlations that make electrons heavier are left out."], "structure": {"cell": {"a": 3.061, "b": 22.33, "c": 3.221}, "sites": [["Ti", "4i", 0, 0.3887, 0], ["Ta", "4j", 0, 0.1921, 0.5], ["V", "2a", 0, 0, 0], ["B", "4i", 0, 0.2725, 0], ["B", "4j", 0, 0.0791, 0.5], ["B", "4j", 0, 0.4616, 0.5]], "relaxed_in": "r²SCAN", "starting_structure": "a calculated one from the Open Quantum Materials Database"}, "values": {"plasma_frequency_eV": 3.45, "rms_fermi_velocity_1e5_m_per_s": 4.83, "resistivity_times_mean_free_path_1e-16_ohm_m2": 21.2, "lowest_plasma_frequency_eV": 2.52, "highest_plasma_frequency_eV": 4.11, "resistivity_times_mean_free_path_along_best_axis_1e-16_ohm_m2": 15.7, "resistivity_times_mean_free_path_along_worst_axis_1e-16_ohm_m2": 37.8}, "ground_state": {"method": "r²SCAN", "program": "dft", "energy_above_hull_meV_per_atom": 83, "magnetic_order": "none"}, "notes_on_the_results": {"notes": ["The plasma frequency is 4.11 eV along a, 3.54 along c and 2.52 along b, with a root mean square of 3.45. On their own k-mesh, these sums have 0.20 states per eV and atom at the Fermi level.", "The resistivity times λ is 15.7 × 10⁻¹⁶ Ω m² along a, 19.6 along c and 37.8 along b, with a harmonic mean of 21.2."]}, "run_times": {"this_property": ["r²SCAN single point with band energies, 5 runs (11 atoms, 560 k-points): from 9 s (bands at 320 k-points) to 18 s (bands at 818 k-points) on 16 vCPUs, summing to 70 s.", "BoltzTraP2, band interpolation and Boltzmann transport, 3 runs (11 atoms, 6 bands): from 5 s (128 irreducible k-points) to 11 s (818 irreducible k-points) on 4 vCPUs, summing to 21 s.", "Together these used 20 vCPU-minutes."]}}